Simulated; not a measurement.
{"formula": "La3Pd4Ge4", "space_group": "Immm", "property": "relaxed structure and formation energy", "method": {"name": "r²SCAN", "program": "dft", "known_error": "On alloys and other crystals with few anions or none in our tests, it missed measured formation enthalpies by 0.05 eV per atom and volumes by 1.5% on average. Its competing phases and elements may have used one too. Put on one zero, their energies agreed within 0.13 meV per atom in nine of ten, but about one magnetic run in fifty ended in another state."}, "notes": ["A learned potential took the relaxation's first steps, and DFT finished it. No distortion of lower symmetry was looked for, except any that an order of spins or orbitals brings, so the crystal may be unstable against one.", "The hull is built from a list of measured and predicted phases of these elements, in the same method. Most of those were relaxed by a learned potential and then loosely by DFT, which in a few left the potential's cell as it was.", "In our tests the cohesive energies of 22 transition metals missed by 0.4 eV per atom on average, and a compound carries its elements' errors in proportion.", "The states at the Fermi level are averaged over about 0.1 eV.", "A label such as La1 counts that element's sites, in the structure's order.", "Our list of phases has no other structure of this formula, so none was compared."], "values": {"formation_energy_eV_per_atom": -0.966, "energy_above_hull_meV_per_atom": 0, "cohesive_energy_eV_per_atom": 4.94, "band_gap_eV": 0.0, "states_at_fermi_level_per_eV_per_atom": 0.64, "unenhanced_sommerfeld_coefficient_mJ_per_K2_per_mol_of_atoms": 1.5, "density_g_per_cm3": 7.99, "volume_Å3_per_atom": 21.39, "magnetic_order": "none", "dimensions_of_bonding": 3, "is_polar": false, "nearest_neighbours_Å": {"Pd–Ge": 2.5, "La–Pd": 3.25, "La–Ge": 3.26}, "neighbours": {"La1": "4 Pd at 3.25 Å and 8 Ge at 3.31 Å", "La2": "6 Ge (2 at 3.26 and 4 at 3.30 Å) and 8 Pd (4 at 3.32, 2 at 3.34 and 2 at 3.37 Å) [1 more Ge at 3.89 Å]", "Pd1": "4 Ge (2 at 2.50 and 2 at 2.58 Å), 4 Pd at 3.06 Å and 4 La (2 at 3.34 and 2 at 3.37 Å)", "Pd2": "3 Ge (2 at 2.50 and 1 at 2.51 Å) and 6 La (2 at 3.25 and 4 at 3.32 Å)", "Ge1": "2 Pd at 2.50 Å, 1 Ge at 2.51 Å and 6 La (2 at 3.26 and 4 at 3.31 Å)", "Ge2": "5 Pd (2 at 2.50, 1 at 2.51 and 2 at 2.58 Å) and 4 La at 3.30 Å [1 more La at 3.89 Å]"}, "lowest_mixture_of_other_formulas": [{"formula": "La2Pd3Ge3", "space_group": "Pmmn", "share_of_atoms": 0.727, "formation_energy_eV_per_atom": -0.944, "structure_is_by_analogy": true}, {"formula": "LaPdGe", "space_group": "Pnma", "share_of_atoms": 0.273, "formation_energy_eV_per_atom": -1.019, "structure_is_by_analogy": true}], "energy_above_that_mixture_meV_per_atom": -2}, "measured": ["The measured Debye temperature is 256 K, from the low-temperature heat capacity, on a polycrystal (Kasahara et al., arXiv:0708.0129, 2007).", "The measured electron–phonon coupling is 0.55, from the critical temperature with μ* = 0.13, by McMillan's formula, on a polycrystal (Kasahara et al., arXiv:0708.0129, 2007).", "The measured superconducting critical temperature is 2.5 K, at the onset of the transition, from the heat capacity, on a polycrystal (Kasahara et al., arXiv:0708.0129, 2007).", "The measured Sommerfeld coefficient is 27 mJ/K² per mole of formula units, below 5 K, by relaxation calorimetry, on a polycrystal (Kasahara et al., arXiv:0708.0129, 2007).", "Measured: Sommerfeld coefficient 2.45 mJ/(K² mol of atoms) (below 5 K, by relaxation calorimetry, on a polycrystal)."], "structure": {"cell": {"a": 4.252, "b": 4.399, "c": 25.158}, "sites": [["La", "2a", 0, 0, 0], ["La", "4j", 0.5, 0, 0.3518], ["Pd", "4i", 0, 0, 0.2495], ["Pd", "4j", 0.5, 0, 0.0975], ["Ge", "4i", 0, 0, 0.45], ["Ge", "4j", 0.5, 0, 0.1971]], "relaxed_in": "r²SCAN", "before_relaxation": {"source": "a calculated one from the Materials Project", "space_group": "Immm", "cell": {"a": 4.251, "b": 4.399, "c": 25.142}, "sites": [["La", "2a", 0, 0, 0], ["La", "4j", 0.5, 0, 0.3515], ["Pd", "4i", 0, 0, 0.2495], ["Pd", "4j", 0.5, 0, 0.0973], ["Ge", "4i", 0, 0, 0.4501], ["Ge", "4j", 0.5, 0, 0.1971]]}}, "notes_on_the_results": {"notes": ["The formation energy is relative to double hcp La, fcc Pd (ferromagnetic in r²SCAN, unlike the real metal; the moments lower it by about 10 meV per atom) and diamond Ge.", "The relaxed crystal is itself among the listed phases, one from the Materials Project, and the Materials Project or the COD lists a sample in its space group.", "No lower state came from starting with parallel or opposed spins."]}, "run_times": {"relaxation_and_ground_state": ["r²SCAN single point, 8 runs (11 atoms): from 12 s (128 k-points, light settings) to 31 s (400 k-points) on 4 vCPUs (AMD EPYC), summing to 2.7 min.", "r²SCAN single point, 4 runs (22 atoms, spin-polarised, light settings): from 22 s (64 k-points) to 25 s (100 k-points) on 16 vCPUs (AMD EPYC), summing to 93 s.", "r²SCAN relaxation (11 atoms, 200 k-points, 5 steps): 13 s on 16 vCPUs (AMD EPYC).", "r²SCAN single point with band energies (11 atoms, 200 k-points, bands at 171 k-points): 16 s on 16 vCPUs (AMD EPYC).", "Together these used 43 vCPU-minutes."]}}